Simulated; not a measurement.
{"formula": "Cu2MgSiS4", "space_group": "Pmn2_1", "property": "formation and cohesive energy", "units": {"formation energy": "eV per atom", "cohesive energy": "eV per atom"}, "notes": ["The measured volume is a single paper's, mostly at room temperature, and other papers' can differ from it by 1 or 2%.", "These energies are for 0 K, without zero-point motion, and without spin–orbit coupling unless their method names it.", "The starting structure is a measured one from the Crystallography Open Database, with 16 atoms in the primitive cell.", "A method without structure_from relaxed the crystal itself. Its time sums all of its runs on this crystal, with any search of magnetic orders. A method with structure_from starts from that ground state, whose runs its time leaves out, and so does one with relaxed_again_from, which then relaxes the crystal by its own method. Runs on elements and free atoms, which many crystals share, are mostly left out too. Machines differ, so like runs' times can differ severalfold. K-points are counted before symmetry."], "calculated": {"the local density approximation": [{"method": "LDA", "program": "our DFT code", "notes": ["Its PAW files were made for PBE, and in tests two programs' LDA formation energies typically differed by 0.01 eV per atom, and by 0.02 in oxides."], "values": {"formation energy": -0.778}, "volume_above_measured_percent": -5.7, "vCPU_hours": 0.086, "longest_run": "Our DFT code, LDA relaxation (16 atoms, 36 k-points, 6 steps): 23 s on 4 vCPUs (Intel Xeon)"}], "GGAs": [{"method": "BLYP", "program": "our DFT code", "values": {"formation energy": -0.773}, "volume_above_measured_percent": 6.7, "vCPU_hours": 0.1, "longest_run": "Our DFT code, BLYP single point (16 atoms, 36 k-points, spin-polarised): 32 s on 4 vCPUs (Intel Xeon)"}, {"method": "PBE", "program": "VASP 6.6.1", "values": {"formation energy": -0.712}, "volume_above_measured_percent": 1.3}, {"method": "PBE", "program": "our DFT code", "values": {"formation energy": -0.715}, "volume_above_measured_percent": 1.2, "vCPU_hours": 0.099, "longest_run": "Our DFT code, PBE relaxation (16 atoms, 36 k-points, 6 steps): 24 s on 4 vCPUs (Intel Xeon)"}, {"method": "PBEsol", "program": "our DFT code", "values": {"formation energy": -0.742}, "volume_above_measured_percent": -2.9, "vCPU_hours": 0.094, "longest_run": "Our DFT code, PBEsol single point (16 atoms, 36 k-points, spin-polarised): 30 s on 4 vCPUs (Intel Xeon)"}, {"method": "PBEsol", "program": "VASP 6.6.1", "values": {"formation energy": -0.739}, "volume_above_measured_percent": -2.7}, {"method": "revPBE", "program": "our DFT code", "values": {"formation energy": -0.663}, "volume_above_measured_percent": 3.8, "vCPU_hours": 0.11, "longest_run": "Our DFT code, revPBE single point (16 atoms, 36 k-points, spin-polarised): 27 s on 4 vCPUs (AMD EPYC)"}, {"method": "RPBE", "program": "our DFT code", "values": {"formation energy": -0.657}, "volume_above_measured_percent": 4.7, "vCPU_hours": 0.11, "longest_run": "Our DFT code, RPBE relaxation (16 atoms, 36 k-points, 6 steps): 37 s on 4 vCPUs (AMD EPYC)"}], "GGAs with dispersion forces": [{"method": "BEEF-vdW", "program": "VASP 6.6.1", "values": {"formation energy": -0.729}, "volume_above_measured_percent": 3.1}, {"method": "optB86b-vdW", "program": "VASP 6.6.1", "values": {"formation energy": -0.757}, "volume_above_measured_percent": -0.5}, {"method": "optB88-vdW", "program": "VASP 6.6.1", "values": {"formation energy": -0.794}, "volume_above_measured_percent": 1.1}, {"method": "PBE+D3", "program": "our DFT code", "values": {"formation energy": -0.73}, "volume_above_measured_percent": -2.8, "vCPU_hours": 0.093, "longest_run": "Our DFT code, PBE+D3 single point (16 atoms, 36 k-points, spin-polarised): 27 s on 4 vCPUs (AMD EPYC)"}, {"method": "rev-vdW-DF2", "program": "VASP 6.6.1", "values": {"formation energy": -0.765}, "volume_above_measured_percent": -0.1}, {"method": "revPBE+D3", "program": "our DFT code", "values": {"formation energy": -0.715}, "volume_above_measured_percent": -4.5, "vCPU_hours": 0.11, "longest_run": "Our DFT code, revPBE+D3 single point with band energies (16 atoms, 36 k-points, bands at 72 k-points): 30 s on 4 vCPUs (Intel Xeon)"}, {"method": "rVV10", "program": "VASP 6.6.1", "values": {"formation energy": -0.755}, "volume_above_measured_percent": 2.2}, {"method": "vdW-DF-cx", "program": "VASP 6.6.1", "values": {"formation energy": -0.746}, "volume_above_measured_percent": -1.5}, {"method": "vdW-DF2", "program": "VASP 6.6.1", "values": {"formation energy": -0.823}, "volume_above_measured_percent": 8.8}, {"method": "vdW-DF3-opt2", "program": "VASP 6.6.1", "values": {"formation energy": -0.767}, "volume_above_measured_percent": -0.7}], "meta-GGAs": [{"method": "LAK", "program": "VASP 6.6.1", "values": {"formation energy": -0.876}, "volume_above_measured_percent": 2.6}, {"method": "MS2", "program": "VASP 6.6.1", "values": {"formation energy": -0.716}, "volume_above_measured_percent": -1.4}, {"method": "OFR2", "program": "VASP 6.6.1", "notes": ["In our tests this functional took one or more elements, which it isn't run on, to energies that seem too low by over 0.1 eV per atom. A compound could do the same."], "values": {"formation energy": -0.749}, "volume_above_measured_percent": -2.5}, {"method": "revTPSS", "program": "VASP 6.6.1", "notes": ["In our tests this functional took one or more elements, which it isn't run on, to energies that seem too low by over 0.1 eV per atom. A compound could do the same."], "values": {"formation energy": -0.66}, "volume_above_measured_percent": -0.8}, {"method": "r²SCAN", "program": "our DFT code", "values": {"formation energy": -0.847, "cohesive energy": 4.09}, "volume_above_measured_percent": -1.1, "vCPU_hours": 0.12, "longest_run": "Our DFT code, r²SCAN single point (16 atoms, 150 k-points): 33 s on 4 vCPUs (Intel Xeon 6975P-C)"}, {"method": "r²SCAN", "program": "VASP 6.6.1", "values": {"formation energy": -0.853, "cohesive energy": 4.09}, "volume_above_measured_percent": -1.3}, {"method": "r²SCAN", "program": "ABINIT 10.8.3", "values": {"formation energy": -0.851}, "volume_above_measured_percent": -0.9}, {"method": "r²SCAN+D3", "program": "our DFT code", "values": {"formation energy": -0.846}, "volume_above_measured_percent": -2.7, "vCPU_hours": 0.18, "longest_run": "Our DFT code, r²SCAN+D3 single point (16 atoms, 36 k-points, spin-polarised): 36 s on 4 vCPUs (Intel Xeon)"}, {"method": "r²SCAN+D4", "program": "our DFT code", "values": {"formation energy": -0.856}, "volume_above_measured_percent": -2.2, "vCPU_hours": 0.15, "longest_run": "Our DFT code, r²SCAN+D4 single point (16 atoms, 36 k-points, spin-polarised): 26 s on 4 vCPUs (AMD EPYC)"}, {"method": "r²SCAN+rVV10", "program": "our DFT code", "values": {"formation energy": -0.846, "cohesive energy": 4.25}, "volume_above_measured_percent": -2.1, "vCPU_hours": 0.23, "longest_run": "Our DFT code, r²SCAN+rVV10 single point (16 atoms, 150 k-points): 63 s on 4 vCPUs (Intel Xeon Platinum 8259CL)"}, {"method": "r²SCAN-L", "program": "VASP 6.6.1", "notes": ["In our tests this functional took one or more elements, which it isn't run on, to energies that seem too low by over 0.1 eV per atom. A compound could do the same."], "values": {"formation energy": -0.794}, "volume_above_measured_percent": -1.0}, {"method": "SCAN", "program": "VASP 6.6.1", "values": {"formation energy": -0.848}, "volume_above_measured_percent": -1.8}], "hybrid functionals": [{"method": "B3LYP", "program": "our DFT code", "values": {"formation energy": -0.906}, "volume_above_measured_percent": 5.0, "vCPU_hours": 0.65, "longest_run": "Our DFT code, B3LYP relaxation (16 atoms, 3×3×3 k-mesh, 6 steps): 69 s on 16 vCPUs (AMD EPYC)"}, {"method": "HSE06", "program": "our DFT code", "values": {"formation energy": -0.859}, "volume_above_measured_percent": 0.8, "vCPU_hours": 0.42, "longest_run": "Our DFT code, r²SCAN single point (16 atoms, 150 k-points): 40 s on 4 vCPUs (Intel Xeon)"}, {"method": "HSE06+D3", "program": "our DFT code", "values": {"formation energy": -0.859}, "volume_above_measured_percent": -3.6, "vCPU_hours": 0.62, "longest_run": "Our DFT code, r²SCAN+rVV10 single point (16 atoms, 150 k-points): 63 s on 4 vCPUs (Intel Xeon Platinum 8259CL)"}, {"method": "HSEsol", "program": "our DFT code", "values": {"formation energy": -0.881}, "volume_above_measured_percent": -2.2, "vCPU_hours": 1.3, "longest_run": "Our DFT code, HSEsol relaxation (16 atoms, 3×3×3 k-mesh, 4 steps): 2.6 min on 16 vCPUs (AMD EPYC)"}, {"method": "PBE0", "program": "our DFT code", "values": {"formation energy": -0.868}, "volume_above_measured_percent": 0.6, "vCPU_hours": 0.49, "longest_run": "Our DFT code, PBE0 relaxation (16 atoms, 3×3×3 k-mesh, 5 steps): 47 s on 16 vCPUs (AMD EPYC)"}, {"method": "r²SCAN0", "program": "our DFT code", "values": {"formation energy": -0.957}, "volume_above_measured_percent": -0.4, "vCPU_hours": 0.52, "longest_run": "Our DFT code, r²SCAN0 single point with band energies (16 atoms, 36 k-points, bands at 2 k-points): 39 s on 16 vCPUs (Intel Xeon)"}, {"method": "r²SCANh", "program": "our DFT code", "values": {"formation energy": -0.892}, "volume_above_measured_percent": -0.9, "vCPU_hours": 0.49, "longest_run": "Our DFT code, r²SCANh relaxation (16 atoms, 3×3×3 k-mesh, 4 steps): 40 s on 16 vCPUs (Intel Xeon)"}]}, "without_a_value": [{"methods": ["AM05 in VASP"], "why": "It ran, and gave no value of this that we count. Its report says: Elemental S couldn't be calculated in AM05, so there is no formation energy."}]}